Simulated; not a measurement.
{"formula": "Ba3Zn3Ge2", "space_group": "Cmcm", "property": "relaxed structure and formation energy", "method": {"name": "r²SCAN", "program": "dft", "known_error": "On alloys and other crystals with few anions or none in our tests, it missed measured formation enthalpies by 0.05 eV per atom and volumes by 1.5% on average. Its competing phases and elements may have used any of our builds. Put on one zero, their energies agreed within 0.13 meV per atom in nine of ten, but about one magnetic run in fifty ended in another state."}, "notes": ["The hull is built from a list of measured and predicted phases of these elements, in the same method. Most of those were relaxed by a learned potential and then loosely by DFT, which in a few left the potential's cell as it was.", "The states at the Fermi level are averaged over about 0.1 eV.", "A label such as Ba1 counts that element's sites, in the structure's order.", "The formation energy is relative to bcc Ba, hcp Zn and diamond Ge.", "Our list of phases has no other structure of this formula, so none was compared."], "values": {"formation_energy_eV_per_atom": -0.45, "energy_above_hull_meV_per_atom": 73, "cohesive_energy_eV_per_atom": 2.74, "band_gap_eV": 0.0, "states_at_fermi_level_per_eV_per_atom": 0.48, "unenhanced_sommerfeld_coefficient_mJ_per_K2_per_mol_of_atoms": 1.14, "density_g_per_cm3": 5.27, "volume_Å3_per_atom": 29.69, "magnetic_order": "none", "dimensions_of_bonding": 3, "is_polar": false, "nearest_neighbours_Å": {"Zn–Ge": 2.55, "Ba–Zn": 3.34, "Ba–Ge": 3.41}, "neighbours": {"Ba1": "5 Zn (2 at 3.34, 2 at 3.42 and 1 at 3.66 Å), 4 Ge at 3.41 Å and 6 Ba (4 at 4.34 and 2 at 4.40 Å)", "Ba2": "4 Ge (2 at 3.46, 1 at 3.50 and 1 at 3.66 Å), 7 Zn at 3.51 to 3.68 Å and 6 Ba (2 at 4.34, 2 at 4.40 and 2 at 4.52 Å)", "Zn1": "2 Ge at 2.81 Å (114° apart) and 7 Ba (2 at 3.42, 1 at 3.66 and 4 at 3.68 Å)", "Zn2": "2 Ge at 2.55 Å, 1 Zn at 2.61 Å and 6 Ba at 3.34 to 3.61 Å", "Ge": "3 Zn (2 at 2.55 and 1 at 2.81 Å) and 6 Ba at 3.41 to 3.66 Å"}, "lowest_mixture_of_other_formulas": [{"formula": "BaZnGe", "space_group": "P6_3/mmc", "share_of_atoms": 0.5, "formation_energy_eV_per_atom": -0.596, "structure_is_from": "the Materials Project"}, {"formula": "Ba2Ge", "space_group": "Pnma", "share_of_atoms": 0.25, "formation_energy_eV_per_atom": -0.64, "structure_is_from": "the Materials Project"}, {"formula": "BaZn5", "space_group": "Cmcm", "share_of_atoms": 0.25, "formation_energy_eV_per_atom": -0.26, "structure_is_from": "the Materials Project"}], "energy_above_that_mixture_meV_per_atom": 73}, "structure": {"cell": {"a": 4.404, "b": 12.559, "c": 17.175}, "sites": [["Ba", "4c", 0, 0.0492, 0.25], ["Ba", "8f", 0, 0.3466, 0.0908], ["Zn", "4c", 0, 0.7575, 0.25], ["Zn", "8f", 0, 0.0697, 0.0563], ["Ge", "8f", 0, 0.3637, 0.6128]], "relaxed_in": "r²SCAN", "before_relaxation": {"source": "a calculated one from the Alexandria database", "space_group": "Cmcm", "cell": {"a": 4.46, "b": 12.623, "c": 17.271}, "sites": [["Ba", "4c", 0, 0.0501, 0.25], ["Ba", "8f", 0, 0.3479, 0.0907], ["Zn", "4c", 0, 0.7604, 0.25], ["Zn", "8f", 0, 0.0714, 0.0561], ["Ge", "8f", 0, 0.3607, 0.6125]]}}, "notes_on_the_results": {"notes": ["DFT reaches this structure both by itself and after a learned potential has taken the relaxation's first steps. No distortion of lower symmetry was looked for, except any that an order of spins or orbitals brings, so the crystal may be unstable against one.", "No lower state came from starting with parallel spins."]}, "run_times": {"relaxation_and_ground_state": ["The learned potential PET-MAD, first guess at the structure, which DFT may not use (16 atoms): 15 s on 4 vCPUs (AMD EPYC).", "r²SCAN single point, 3 runs (16 atoms): from 22 s (96 k-points, light settings) to 40 s (24 k-points, spin-polarised) on 4 vCPUs (AMD EPYC), summing to 99 s.", "r²SCAN single point, 3 runs (16 atoms): from 16 s (192 k-points) to 48 s (96 k-points, spin-polarised, light settings) on 16 vCPUs, summing to 81 s.", "r²SCAN relaxation, 2 runs (16 atoms): 10 s (40 k-points, 4 steps) and 24 s (96 k-points, 6 steps) on 16 vCPUs.", "r²SCAN single point with band energies (16 atoms, 120 k-points, bands at 112 k-points): 29 s on 16 vCPUs (AMD EPYC).", "Together these used 46 vCPU-minutes."]}}